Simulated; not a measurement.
{"material": "amorphous As₂₇Ge₁₈Se₅₅", "nominal_atomic_percent": {"As": 27.0, "Ge": 18.0, "Se": 55.0}, "how_its_cells_were_made": "A learned potential (a NEP) cooled 6 melts of about 100 atoms (starting temperature 1200 K) at 0.7 K/ps, under 0.3 GPa, and another, PET-MAD, annealed them. VASP, in r²SCAN+rVV10 without spin, then relaxed each glass's atoms and volume at 0 K. The melts were cooled under a load, which was chosen to bring six trial glasses near their measured densities. So fast a quench leaves more disorder than a real glass has, and the composition may really crystallise or unmix.", "cell": "Number 6 of 6. One cell's values scatter about the glass's.", "atoms_in_the_cell": {"As": 28, "Ge": 18, "Se": 56}, "structure": {"method": "A learned potential's quench, last relaxed in r²SCAN+rVV10 by our DFT code.", "cubic_cell_side_angstrom": 14.443, "positions_angstrom": {"As": [[14.21, 12.56, 9.76], [12.69, 9.96, 4.78], [13.67, 14.11, 13.95], [10.75, 11.41, 6.58], [12.27, 13.23, 7.36], [1.14, 11.66, 7.86], [6.35, 4.07, 8.57], [5.44, 11.36, 3.05], [4.38, 7.18, 10.73], [7.45, 13.59, 1.4], [9.49, 12.07, 12.87], [13.54, 4.51, 12.77], [13.56, 5.46, 0.6], [12.18, 11.04, 2.61], [3.12, 3.88, 1.29], [4.75, 2.38, 2.47], [6.45, 6.65, 11.99], [0.11, 1.67, 11.17], [13.72, 13.02, 2.68], [10.1, 1.7, 6.46], [3.31, 0.47, 1.62], [12.78, 4.86, 4.02], [8.95, 9.26, 9.06], [11.16, 10.34, 8.81], [2.66, 8.22, 12.37], [12.29, 7.47, 14.1], [3.97, 9.63, 4.06], [8.68, 0.38, 8.1]], "Ge": [[5.18, 12.09, 6.54], [4.34, 4.23, 5.68], [2.68, 13.52, 7.53], [8.72, 12.53, 7.29], [1.58, 6.13, 4.35], [8.66, 11.54, 1.98], [3.07, 2.57, 8.71], [10.86, 2.0, 10.19], [0.45, 9.02, 4.28], [8.29, 4.98, 1.27], [5.64, 12.77, 14.38], [12.79, 10.38, 12.36], [8.61, 3.39, 9.57], [10.6, 7.63, 6.41], [9.72, 2.99, 3.17], [5.54, 10.15, 11.81], [9.42, 4.26, 12.27], [5.19, 6.0, 13.95]], "Se": [[3.27, 10.54, 12.29], [12.58, 6.57, 11.89], [4.67, 12.89, 8.74], [3.57, 7.63, 0.07], [2.05, 3.07, 10.83], [9.77, 5.41, 10.23], [10.28, 5.28, 6.63], [3.05, 4.7, 7.63], [1.64, 2.02, 0.83], [10.17, 14.17, 9.87], [14.2, 12.52, 6.08], [6.62, 12.28, 12.2], [0.88, 7.48, 2.52], [8.53, 2.64, 1.12], [12.03, 0.48, 5.69], [8.48, 8.63, 6.77], [0.59, 3.97, 4.27], [7.73, 11.33, 9.1], [0.92, 7.56, 6.11], [11.03, 2.48, 12.54], [12.08, 2.7, 3.1], [3.64, 13.4, 5.35], [9.27, 5.33, 3.4], [0.67, 12.63, 0.7], [4.33, 11.08, 0.93], [1.62, 1.21, 7.46], [4.75, 9.75, 6.32], [3.56, 2.29, 4.59], [7.2, 12.74, 5.49], [12.2, 8.32, 8.04], [11.34, 8.06, 4.18], [8.63, 1.41, 4.56], [9.67, 10.45, 0.13], [1.91, 10.89, 4.12], [7.01, 8.75, 12.99], [0.1, 10.4, 10.75], [5.28, 9.09, 9.67], [5.36, 1.86, 8.77], [13.88, 9.31, 14.2], [8.95, 14.15, 14.07], [7.47, 3.02, 11.7], [9.43, 5.98, 13.89], [1.36, 13.99, 10.92], [4.31, 0.22, 13.88], [3.96, 6.07, 4.25], [7.29, 9.83, 2.91], [1.11, 5.39, 13.75], [4.39, 3.8, 13.66], [6.27, 6.09, 1.63], [12.53, 4.64, 6.4], [12.11, 14.22, 1.33], [6.68, 4.3, 6.2], [10.34, 12.35, 3.49], [12.14, 12.74, 12.47], [10.81, 9.34, 11.8], [13.1, 2.07, 9.23]]}}, "density": {"method": "The volume that VASP's r²SCAN+rVV10 gave after the learned potential's quench.", "known_error": "It was about 4% under the measured density in 32 chalcogenide glasses and films.", "g_per_cm3": 4.31}, "thermal_conductivity": {"method": "Calculated by the harmonic theory of Allen and Feldman, in r²SCAN+rVV10 without spin, by our plane-wave PAW DFT code. That relaxed the cell's atoms again at its volume, to 0.003 eV/Å, and found its force constants by perturbation theory, at 300 eV and Γ. They were interpolated to 4×4×4 wavevectors, with the long-ranged forces of the Born charges. A mode's diffusivity sums its couplings to the others by the heat flux, and we gave that sum's delta function a Gaussian's standard deviation of 0.41 meV, which is four spacings of the lower half of the modes. The modes have Bose–Einstein statistics, and the structure is frozen at every temperature. Anharmonicity, the long free paths of sound waves, any electrons' heat and a film's interfaces are left out.", "known_error": "It usually reads low, and it failed its check on changes. For about 35 chalcogenide glasses and films at room temperature, it gave a median of about 0.75 of the measured value, and 0.6 to 1.15 for eight in ten. Most bulk selenides read about 0.7, as did Ge₂Sb₂Te₅, the best-measured film, while one laboratory's films and two Te-rich glasses mostly read high. It followed the changes among bulk Ge–Ga–Se glasses, but among like tellurides it did worse than assuming none. Other temperatures are unchecked, and many such glasses soften or crystallise below 600 K.", "at_300_k_w_per_m_k": 0.15, "along_x_y_and_z_at_300_k_w_per_m_k": [0.179, 0.138, 0.132], "by_temperature_w_per_m_k": {"100 K": 0.133, "150 K": 0.142, "200 K": 0.146, "250 K": 0.148, "300 K": 0.15, "400 K": 0.151, "500 K": 0.151, "600 K": 0.152}}, "dielectric_response": {"method": "Perturbation theory in r²SCAN+rVV10 by our DFT code, on one shifted k-point, with the ions' part from the harmonic modes at Γ. One soft mode can dominate that part in a cell.", "known_error": "These weren't checked against measurements, and defect levels in a quenched cell's gap can inflate them. In 99 chalcogenide cells the electronic constant was a median 6% above that of a method in VASP, and the static one 9%. In this cell, the program warned that the k-points may be too few for this response.", "electronic_dielectric_constant": 7.72, "static_dielectric_constant": 11.0, "mean_born_charges_e": {"As": 0.95, "Ge": 2.35, "Se": -1.23}}, "run_times": ["r²SCAN+rVV10 relaxation, perturbation theory with a field and Allen–Feldman sums in our DFT code (102 atoms): 1,082 s on 16 vCPUs (AMD EPYC)."]}